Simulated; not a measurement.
{"formula": "CoPtF6", "space_group": "P-31c", "property": "phonon spectrum", "method": {"name": "harmonic phonons by finite displacements in r²SCAN+U", "program": "The DFT code for the forces and phonopy 4.13 for the interpolation, with our own scripts for the force constants and sums", "known_error": "In our tests of r²SCAN on magnetic insulators, mostly with a U, the highest optical frequency at Γ, without any longitudinal shift, was typically 1% from the measured one and at worst 35% (17 crystals), and the entropy, which lacks the spins' part, up to 22% too low (4)."}, "notes": ["The force constants are from frozen waves at 4 distinct wavevectors, on a superlattice that is at least 9 Å across.", "The LO–TO splitting is from Born charges and ε∞ found by perturbation theory with PBEsol+U, on the crystal as relaxed in PBEsol+U, with a U of 3.32 eV on Co, so the longitudinal modes and the highest frequency are less sure than the rest.", "On a superlattice under 10 Å across the displacements may be off by 5% or more, since it has few of the long waves on which they rest.", "The sums over the modes are given whether or not the crystal survives to each temperature, and leave out anharmonicity, thermal expansion and the spins' part.", "An instability between the calculated wavevectors could be missed, as could a weak one to a uniform strain.", "The Debye temperature is that of a Debye spectrum with the same mean frequency, and can lie far from the usual one, which rests on the sound waves.", "The dispersion's lines are in the reciprocal axes of the conventional cell, and run from Γ up to the wave that doubles the primitive cell. A point with * is interpolated, which is least sure for the lowest branches, and can make a real mode imaginary. At ζ = 0 the longitudinal modes have their shift for that direction. On a superlattice under 10 Å across, a low mode with * can be off by half or more, as one was in our test of HfVGe.", "The values leave out spin–orbit coupling.", "The remaining notes are on the crystal's structure and ground state.", "In our tests on five chlorides and bromides, the gap in r²SCAN with a U was up to 1.5 eV too narrow. We have tested no fluoride, whose gap may be several eV too narrow.", "r²SCAN+U can choose the wrong magnetic order, or give one to a crystal that really has none."], "caution": "The crystal's structure or ground state is in some doubt; see the notes after the results.", "values": {"has_imaginary_modes": false, "highest_frequency_cm-1": 631, "optical_frequencies_at_gamma_cm-1": [83, 83, 111, 111, 120, 140, 140, 142, 187, 194, 194, 194, 194, 202, 219, 219, 235, 237, 243, 243, 274, 274, 275, 297, 320, 320, 326, 330, 330, 351, 353, 360, 360, 537, 537, 552, 554, 554, 563, 563, 578, 578, 586, 590, 630], "frequencies_at_zone_boundary_cm-1": {"A": [47, 47, 47, 47, 70, 70, 136, 136, 136, 136, 183, 183, 186, 186, 186, 186, 215, 215, 231, 231, 231, 231, 264, 264, 296, 296, 296, 296, 312, 312, 350, 350, 350, 350, 357, 357, 543, 543, 543, 543, 573, 573, 573, 573, 588, 588, 630, 630], "M": [63, 74, 88, 95, 97, 98, 114, 119, 123, 137, 138, 146, 151, 178, 184, 184, 186, 225, 227, 232, 247, 261, 261, 271, 276, 282, 297, 306, 315, 325, 325, 342, 350, 357, 365, 374, 538, 539, 556, 559, 566, 568, 569, 574, 586, 587, 592, 617], "L": [76, 76, 81, 81, 95, 95, 128, 128, 130, 130, 148, 148, 163, 163, 174, 174, 193, 193, 235, 235, 262, 262, 269, 269, 277, 277, 297, 297, 311, 311, 344, 344, 352, 352, 368, 368, 546, 546, 552, 552, 567, 567, 574, 574, 585, 585, 602, 602]}, "dispersion_cm-1": {"(ζ, 0, 0)": {"ζ = 0": [0, 0, 0, 83, 83, 111, 111, 120, 140, 140, 142, 187, 194, 194, 194, 202, 205, 219, 220, 235, 237, 243, 244, 274, 274, 275, 297, 320, 320, 326, 330, 330, 351, 353, 360, 368, 537, 549, 552, 554, 563, 563, 578, 578, 587, 590, 606, 630], "ζ = 1/4*": [40, 46, 70, 82, 87, 103, 116, 128, 137, 141, 149, 165, 173, 173, 181, 190, 195, 219, 232, 232, 237, 252, 260, 274, 279, 289, 300, 302, 310, 312, 340, 345, 350, 357, 364, 364, 539, 546, 550, 553, 559, 568, 575, 577, 586, 587, 611, 616], "ζ = 1/2": [63, 74, 88, 95, 97, 98, 114, 119, 123, 137, 138, 146, 151, 178, 184, 184, 186, 225, 227, 232, 247, 261, 261, 271, 276, 282, 297, 306, 315, 325, 325, 342, 350, 357, 365, 374, 538, 539, 556, 559, 566, 568, 569, 574, 586, 587, 592, 617]}, "(ζ, ζ, 0)": {"ζ = 0": [0, 0, 0, 83, 83, 111, 111, 120, 140, 140, 142, 187, 194, 194, 194, 202, 205, 219, 220, 235, 237, 243, 244, 274, 274, 275, 297, 320, 320, 326, 330, 330, 351, 353, 360, 368, 537, 549, 552, 554, 563, 563, 578, 578, 587, 590, 606, 630], "ζ = 1/3*": [82, 83, 83, 88, 89, 89, 123, 123, 128, 132, 139, 139, 166, 166, 166, 181, 181, 222, 241, 241, 245, 257, 265, 265, 277, 294, 298, 298, 314, 314, 340, 344, 346, 346, 373, 373, 546, 546, 548, 548, 559, 559, 576, 576, 585, 590, 605, 605], "ζ = 1/2": [63, 74, 88, 95, 97, 98, 114, 119, 123, 137, 138, 146, 151, 178, 184, 184, 186, 225, 227, 232, 247, 261, 261, 271, 276, 282, 297, 306, 315, 325, 325, 342, 350, 357, 365, 374, 538, 539, 556, 559, 566, 568, 569, 574, 586, 587, 592, 617]}, "(0, 0, ζ)": {"ζ = 0": [0, 0, 0, 83, 83, 111, 111, 120, 140, 140, 142, 194, 194, 194, 194, 202, 211, 219, 219, 235, 240, 243, 243, 274, 274, 275, 297, 320, 320, 326, 330, 330, 353, 359, 360, 360, 537, 537, 554, 554, 563, 563, 578, 578, 587, 590, 618, 630], "ζ = 1/4*": [24, 24, 37, 70, 70, 100, 123, 123, 140, 140, 160, 189, 189, 192, 192, 202, 206, 223, 223, 226, 239, 239, 251, 272, 282, 282, 302, 310, 310, 322, 339, 339, 355, 357, 357, 359, 539, 539, 549, 549, 567, 567, 577, 577, 587, 589, 623, 631], "ζ = 1/2": [47, 47, 47, 47, 70, 70, 136, 136, 136, 136, 183, 183, 186, 186, 186, 186, 215, 215, 231, 231, 231, 231, 264, 264, 296, 296, 296, 296, 312, 312, 350, 350, 350, 350, 357, 357, 543, 543, 543, 543, 573, 573, 573, 573, 588, 588, 630, 630]}}, "density_of_states": {"bin_width_cm-1": 40, "percent_of_modes": [1, 6, 8, 11, 11, 5, 10, 10, 10, 4, 0, 0, 0, 9, 12, 4]}, "mean_frequency_cm-1": 305, "mean_frequency_by_element_cm-1": {"Co": 212, "Pt": 196, "F": 339}, "debye_temperature_of_the_mean_frequency_K": 586, "widest_gap_cm-1": 163, "branch_groups": [{"branches": 36, "range_cm-1": [0, 374], "kinetic_energy_percent": {"F": 70, "Co": 17, "Pt": 14}}, {"branches": 12, "range_cm-1": [537, 631], "kinetic_energy_percent": {"F": 91}}], "zero_point_energy_meV_per_atom": 56.8, "vibrational_free_energy_meV_per_atom": {"50 K": 57, "100 K": 55, "200 K": 43, "298 K": 24, "600 K": -74, "1000 K": -260}, "vibrational_entropy_J_per_K_mol_atoms": {"50 K": 1.8, "100 K": 6.2, "200 K": 15.3, "298 K": 22.8, "600 K": 38.3, "1000 K": 50.6}, "isochoric_heat_capacity_J_per_K_mol_atoms": {"50 K": 3.7, "100 K": 9.5, "200 K": 16.8, "298 K": 20.3, "600 K": 23.6, "1000 K": 24.4}, "isochoric_specific_heat_at_298_K_J_per_g_K": 0.441, "mean_on_site_force_constant_N_per_m": {"Co": 188, "Pt": 816, "F": 162}, "rms_displacement_along_one_axis_at_298_K_Å": {"Co": 0.085, "Pt": 0.073, "F": 0.107}, "rms_displacement_along_one_axis_at_0_K_Å": {"Co": 0.042, "Pt": 0.029, "F": 0.061}, "rms_displacement_by_axis_at_298_K_Å": {"Co": {"c": 0.086, "perpendicular to c": 0.084}, "Pt": {"c": 0.072, "perpendicular to c": 0.074}, "F": {"c": 0.112, "perpendicular to c": 0.104}}}, "structure": {"cell": {"a": 4.906, "c": 9.219}, "sites": [["Co", "2c", "1/3", "2/3", 0.25], ["Pt", "2b", 0, 0, 0], ["F", "12i", 0.0005, 0.325, 0.122]], "relaxed_in": "r²SCAN+U (U = 2.3 eV on Co)", "starting_structure": "a calculated one from the Alexandria database"}, "ground_state": {"method": "r²SCAN+U", "program": "dft", "energy_above_hull_meV_per_atom": 11, "magnetic_order": "ferromagnetic", "kind_of_order_is_decided_in_this_method": false}, "notes_on_the_results": {"notes": ["The optical frequencies at Γ are without the shift of the longitudinal modes, which takes none above the highest.", "The zone's boundary is listed only where a wave doubles the cell. The softest mode there has 53% of its kinetic energy on Pt, 33% on F and 14% on Co, and moves the atoms mostly perpendicular to c.", "The forces are those of its calculated ferromagnetic order at 0 K.", "The remaining notes are on the crystal's structure and ground state.", "The crystal lies 11 meV per atom above another structure of this formula, a measured one (COD 1536613) in space group R-3.", "The magnetic order is undecided, since the lowest states are too close to rank with confidence."]}, "run_times": {"this_property": ["r²SCAN+U single point (16 atoms, 192 k-points, spin-polarised): 36 s on 4 vCPUs (Intel Xeon).", "r²SCAN+U single point, 40 runs (spin-polarised): from 26 s (16 atoms, 192 k-points) to 3.7 min (32 atoms, 96 k-points) on 16 vCPUs, summing to 67 min.", "PBEsol+U single point, 5 runs (16 atoms, spin-polarised): from 6 s (32 k-points, light settings) to 13 s (256 k-points) on 4 vCPUs (Intel Xeon), summing to 48 s.", "PBEsol+U search for the lowest filling of the orbitals, 2 runs (16 atoms, 18 k-points, spin-polarised, light settings): 5 to 32 s each on 4 vCPUs (Intel Xeon).", "PBEsol+U relaxation (16 atoms, 75 k-points, spin-polarised, 5 steps): 14 s on 4 vCPUs (Intel Xeon).", "PBEsol+U single point with band energies (16 atoms, 256 k-points, bands at 54 k-points, spin-polarised): 10 s on 16 vCPUs (Intel Xeon).", "PBEsol+U single point with band energies (16 atoms, 256 k-points, bands at 16 k-points, spin-polarised): 24 s on 4 vCPUs (Intel Xeon).", "PBEsol+U DFPT permittivity and Born charges with their ground state (16 atoms, 75 k-points, 144-point k-mesh for the field's response in a reduced basis, spin-polarised): 3.0 min on 16 vCPUs (Intel Xeon).", "phonopy, phonon spectrum and thermal properties from given force constants (16 atoms): 6 s on 4 vCPUs (AMD EPYC).", "phonopy, phonon density of states from given force constants (16 atoms): 4 s on 4 vCPUs (AMD EPYC).", "phonopy, phonon dispersion from given force constants (16 atoms): 2 s on 4 vCPUs (AMD EPYC).", "Together these used 19 vCPU-hours."]}}